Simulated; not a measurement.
{"formula": "Ti8FeCu3", "space_group": "P4/mmm", "property": "Mössbauer parameters", "of": {"nucleus": "57Fe"}, "method": {"name": "r²SCAN", "program": "dft", "known_error": "In our tests its isomer shifts missed 37 measured ones by 0.07 mm/s on average, and its splittings were typically a quarter off, but far more in FeSi, FeP and FeSe and where d orbitals are nearly degenerate."}, "notes": ["The parameters are for atoms at rest. Velocities are for the γ ray of 14.41 keV. The splitting has the sign of eQVzz, for the excited level's tabulated quadrupole moment Q of +160 mb (Stone, IAEA, INDC(NDS)-0833, 2021).", "The isomer shift is against α-iron, at room temperature, from the density at the nucleus by a straight line that is fitted to the measured shifts of 37 sites.", "The remaining notes are on the crystal's structure and ground state.", "r²SCAN puts the magnetic metals Cr, Fe and Co too low in energy beside many of their compounds, so one that has been made can seem unstable, most of all where that element is among its competing phases."], "values": {"sites": {"Fe": {"isomer_shift_mm_per_s": -0.3, "quadrupole_splitting_mm_per_s": 0.14, "Vzz_1e21_V_per_m2": 0.86, "asymmetry": 0, "Vzz_axis": "along c"}}}, "structure": {"cell": {"a": 2.937, "c": 20.765}, "sites": [["Ti", "2g", 0, 0, 0.1618], ["Ti", "2g", 0, 0, 0.3271], ["Ti", "2h", 0.5, 0.5, 0.0709], ["Ti", "2h", 0.5, 0.5, 0.4177], ["Fe", "1a", 0, 0, 0], ["Cu", "1b", 0, 0, 0.5], ["Cu", "2h", 0.5, 0.5, 0.2446]], "relaxed_in": "r²SCAN", "starting_structure": "a calculated one, made by putting other elements into a structure from the Materials Project or the Crystallography Open Database and relaxing it with the learned potential PET-OMat"}, "ground_state": {"method": "r²SCAN", "program": "dft", "energy_above_hull_meV_per_atom": 18, "magnetic_order": "none"}, "notes_on_the_results": {"notes": ["By Löwdin's projections, Fe's d orbitals hold 7.02 electrons, and dxy + dx²−y² − (dxz + dyz)/2 − dz² is +0.02, with z along the axis of Vzz. These counts move charge from anions to cations, so they compare only between sites with like neighbours, and to about 0.03 electron. A positive imbalance makes Vzz more positive, but uneven p orbitals, which aren't counted, often outweigh it."]}, "run_times": {"this_property": ["r²SCAN single point with electric field gradients (12 atoms, 1,024 k-points): 16 s on 16 vCPUs (AMD EPYC).", "r²SCAN single point with electric field gradients (12 atoms, 576 k-points): 46 s on 4 vCPUs (AMD EPYC).", "r²SCAN single point (12 atoms, 576 k-points): 54 s on 4 vCPUs (AMD EPYC).", "Together these used 11 vCPU-minutes."]}}